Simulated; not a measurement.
{"material": "amorphous Al₄₃Hf₂₆La₁₇Sc₁₄ oxide", "family": "amorphous high-κ oxides", "design": {"base": "Al", "second": "Hf", "second_percent": 26, "third": "Sc", "third_percent": 14, "fourth": "La", "fourth_percent": 17, "nitrogen": 0}, "nominal_atomic_percent": {"Al": 16.35, "Hf": 9.89, "La": 6.46, "O": 61.98, "Sc": 5.32}, "method": "One cell of this glass, which learned potentials quenched from the melt and DFT then relaxed. One cell's values scatter about the glass's. Springs kept the hot anions from pairing. So fast a quench leaves more disorder than a real glass has, and the composition may really crystallise or unmix. VASP then calculated the cells in r²SCAN+rVV10 at one k-point, without spin. A cell counts as relaxed if no force is over 0.15 eV/Å. A learned potential proposes how the ions follow a strain or a field, and directions in which it slides are pinned. That can leave one cell's modulus a fifth too high. The moduli are Voigt's averages, an upper bound. Neighbours are counted within 1.32 times the cation's usual distance to its three nearest anions, and their means are over the cations. The mean bond length averages each kind of bond's median. The formation energy is from the elements' crystals and molecules, whose runs had their own cutoff and k-meshes, with no correction. The electrons' responses are plain r²SCAN's. The spectrum is of independent electrons on a finer mesh, with the empty bands raised by HSE06's shift. Tauc's line is fitted where α is 30,000 to 200,000 per cm, and no gap is given where it ends well below the cells' lowest transitions. The index is at 633 nm, from ε∞ in a finite field, with that spectrum's dispersion.", "check_against_measurements": {"summary": "Against measurements on dense films and bulk glasses of oxides and oxynitrides, this method's mean error, and its root-mean-square error in a change, were: density 1% low and 5% (45 cases); Young's modulus 18% low and 21% (29 cases); index 1% high and 3% (34 cases); dielectric constant κ 3% low and 37% (76 cases); Tauc gap 13% low and 23% (31 cases, and 1 with no value). Over amorphous materials of all sorts, they were 1% high and 2% for 50 bond lengths, and 1% high and 13% for 53 coordination numbers. No formation energy or thermal conductivity was compared.", "properties": {"density": {"bar": "met", "least_change_taken_as_resolved": "12%"}, "Young's modulus": {"bar": "missed, with an error in a change of 21% (23% among films), against a bar of 11% and 64% for predicting no change", "least_change_taken_as_resolved": "26%"}, "refractive index": {"bar": "missed, with an error in a change of 4.1% among films, against a bar of 3.5% and 19% for predicting no change", "least_change_taken_as_resolved": "7%"}, "dielectric constant κ": {"bar": "missed, with an error in a change of 37% (45% among films), against a bar of 15% and 90% for predicting no change", "least_change_taken_as_resolved": "57%"}, "Tauc gap": {"bar": "missed, with an error in a change of 23%, against a bar of 9% and 39% for predicting no change", "least_change_taken_as_resolved": "26%"}, "mean bond length": {"bar": "missed, with an error in a change of 2.7% among films, against a bar of 2% and 22% for predicting no change", "least_change_taken_as_resolved": "4%"}, "mean coordination number": {"bar": "missed, with an error in a change of 13% (15% among films), against a bar of 10% and 69% for predicting no change", "least_change_taken_as_resolved": "17%"}}}, "atoms_in_the_cell": {"Al": 17, "Hf": 10, "La": 6, "O": 62, "Sc": 5}, "density_g_per_cm3": 5.866, "youngs_modulus_gpa": 135.333, "mean_coordination": 5.684, "mean_bond_length_angstrom": 2.112, "formation_energy_ev_per_atom": -3.548, "static_dielectric_constant": 16.332, "refractive_index": 1.934, "tauc_gap_ev": 5.749, "bulk_modulus_gpa": 116.593, "shear_modulus_gpa": 51.79, "electronic_dielectric_constant": 3.651, "hse06_gap_between_levels_at_gamma_ev": 5.515, "failures": [], "structure_from_the_learned_potential": {"cubic_cell_side_angstrom": 10.694, "positions_angstrom": {"Al": [[10.467, 1.195, 4.857], [0.885, 6.608, 5.364], [2.147, 0.208, 1.994], [8.091, 2.232, 6.061], [7.223, 9.624, 1.437], [1.541, 10.19, 6.707], [4.995, 2.533, 5.686], [0.928, 0.331, 9.647], [5.411, 6.665, 7.202], [2.368, 2.72, 4.122], [9.608, 0.691, 1.935], [9.156, 10.246, 7.136], [3.013, 2.013, 8.039], [3.846, 0.728, 10.36], [3.672, 8.609, 8.692], [3.887, 5.549, 4.83], [2.435, 6.654, 10.346]], "Hf": [[9.951, 8.17, 0.489], [0.193, 7.615, 8.391], [2.307, 5.118, 7.806], [8.489, 1.846, 9.478], [8.429, 6.959, 3.089], [6.505, 2.001, 1.306], [7.392, 9.892, 4.32], [9.999, 3.813, 3.139], [3.644, 8.584, 4.771], [7.462, 5.047, 0.888]], "La": [[6.009, 0.008, 7.771], [8.86, 5.278, 6.663], [3.459, 3.674, 1.282], [0.118, 4.215, 10.461], [5.8, 3.908, 8.869], [4.914, 7.46, 1.525]], "O": [[7.892, 5.864, 4.635], [10.374, 7.074, 6.498], [0.631, 2.666, 4.478], [3.608, 6.892, 3.566], [8.971, 8.533, 4.279], [6.919, 8.453, 2.835], [8.415, 3.924, 10.11], [5.414, 2.646, 3.04], [2.383, 5.852, 5.887], [0.977, 10.652, 5.105], [4.799, 7.028, 5.621], [6.431, 1.683, 9.737], [0.024, 9.466, 7.308], [8.298, 1.191, 0.714], [0.256, 5.396, 8.259], [3.617, 1.756, 4.955], [10.612, 7.602, 2.343], [0.498, 10.476, 2.213], [4.102, 10.331, 9.032], [5.348, 8.174, 8.145], [1.036, 4.423, 1.891], [5.745, 3.757, 0.558], [7.771, 3.375, 2.267], [3.234, 9.823, 2.975], [9.065, 7.683, 9.189], [8.634, 3.389, 4.861], [7.91, 2.978, 7.641], [6.545, 1.582, 5.539], [9.472, 1.136, 6.323], [4.689, 2.096, 7.381], [6.68, 0.241, 2.584], [2.203, 0.338, 0.226], [10.28, 2.327, 1.917], [0.142, 5.523, 4.221], [8.191, 7.144, 0.835], [3.013, 6.09, 1.266], [6.362, 9.065, 0.06], [0.318, 9.382, 9.879], [9.207, 0.468, 3.771], [5.298, 9.836, 4.698], [4.329, 5.427, 7.852], [2.441, 4.891, 9.844], [6.458, 5.755, 2.536], [4.69, 0.949, 1.155], [8.325, 0.065, 8.573], [5.206, 4.271, 5.315], [3.034, 9.239, 6.653], [3.573, 8.024, 10.386], [2.624, 1.789, 2.614], [2.268, 7.36, 8.446], [0.645, 6.815, 10.496], [10.528, 1.729, 9.704], [6.112, 6.085, 10.378], [2.18, 3.283, 7.25], [8.971, 9.683, 1.458], [2.97, 4.362, 3.741], [1.521, 8.012, 4.515], [1.817, 0.644, 8.055], [3.502, 2.34, 9.712], [6.985, 6.081, 7.733], [9.236, 5.314, 1.995], [7.709, 9.701, 6.296]], "Sc": [[4.608, 0.75, 3.323], [0.088, 9.184, 3.705], [6.752, 4.194, 3.838], [7.04, 7.573, 9.521], [1.642, 6.126, 2.753]]}}, "structure_relaxed_by_dft": {"cubic_cell_side_angstrom": 10.672, "positions_angstrom": {"Al": [[10.455, 1.184, 4.85], [0.869, 6.599, 5.35], [2.163, 0.204, 1.984], [8.074, 2.206, 6.045], [7.228, 9.647, 1.423], [1.546, 10.172, 6.694], [4.987, 2.522, 5.676], [0.93, 0.334, 9.632], [5.401, 6.645, 7.19], [2.362, 2.712, 4.124], [9.601, 0.702, 1.925], [9.143, 10.206, 7.124], [3.017, 2.003, 8.018], [3.854, 0.731, 10.339], [3.658, 8.6, 8.652], [3.873, 5.536, 4.827], [2.435, 6.64, 10.316]], "Hf": [[9.921, 8.148, 0.473], [0.192, 7.596, 8.372], [2.289, 5.093, 7.788], [8.467, 1.838, 9.46], [8.413, 6.951, 3.07], [6.491, 2.001, 1.311], [7.378, 9.873, 4.311], [9.958, 3.805, 3.137], [3.637, 8.558, 4.769], [7.431, 5.044, 0.887]], "La": [[6.007, 0.005, 7.762], [8.848, 5.26, 6.651], [3.447, 3.679, 1.284], [0.096, 4.207, 10.482], [5.796, 3.906, 8.858], [4.905, 7.477, 1.521]], "O": [[7.888, 5.839, 4.607], [10.341, 7.066, 6.481], [0.622, 2.657, 4.453], [3.611, 6.878, 3.557], [8.958, 8.516, 4.271], [6.911, 8.453, 2.81], [8.372, 3.901, 10.095], [5.396, 2.648, 3.045], [2.369, 5.85, 5.876], [0.994, 10.623, 5.088], [4.79, 7.011, 5.613], [6.413, 1.675, 9.74], [0.036, 9.439, 7.286], [8.267, 1.144, 0.723], [0.244, 5.376, 8.226], [3.604, 1.74, 4.956], [10.594, 7.577, 2.334], [0.509, 10.48, 2.211], [4.093, 10.32, 9.002], [5.342, 8.157, 8.127], [1.032, 4.428, 1.906], [5.727, 3.756, 0.566], [7.759, 3.373, 2.279], [3.246, 9.786, 2.948], [9.038, 7.676, 9.163], [8.616, 3.375, 4.862], [7.878, 2.938, 7.629], [6.529, 1.562, 5.509], [9.456, 1.115, 6.309], [4.694, 2.092, 7.37], [6.668, 0.259, 2.594], [2.21, 0.333, 0.221], [10.247, 2.347, 1.866], [0.117, 5.513, 4.212], [8.159, 7.124, 0.824], [3.006, 6.093, 1.261], [6.366, 9.073, 0.048], [0.313, 9.365, 9.853], [9.187, 0.486, 3.759], [5.286, 9.809, 4.691], [4.311, 5.417, 7.836], [2.429, 4.872, 9.829], [6.437, 5.75, 2.533], [4.678, 0.951, 1.166], [8.312, 0.054, 8.559], [5.19, 4.262, 5.317], [3.025, 9.197, 6.665], [3.559, 8.023, 10.354], [2.62, 1.784, 2.615], [2.262, 7.325, 8.431], [0.645, 6.804, 10.47], [10.503, 1.729, 9.691], [6.077, 6.083, 10.359], [2.193, 3.261, 7.195], [8.977, 9.647, 1.49], [2.963, 4.35, 3.745], [1.519, 7.99, 4.49], [1.812, 0.646, 8.042], [3.495, 2.343, 9.694], [6.971, 6.052, 7.718], [9.224, 5.302, 1.959], [7.695, 9.666, 6.288]], "Sc": [[4.602, 0.747, 3.327], [0.081, 9.164, 3.677], [6.725, 4.192, 3.836], [7.022, 7.563, 9.499], [1.633, 6.141, 2.744]]}}, "run_times": ["melt and quench on the learned potential PET-MAD-S 1.6 (with VASP's single points, to correct its pressure), 6 runs (97 to 100 atoms): 4,171 to 9,650 s each on 4 vCPUs (AMD EPYC, Intel Xeon).", "r²SCAN+rVV10 relaxation in VASP, 6 runs (97 to 100 atoms): 288 to 679 s each on 16 vCPUs (AMD EPYC, Intel Xeon).", "r²SCAN response to a field in VASP, 4 runs (100 atoms): 1,803 to 3,723 s each on 16 vCPUs (AMD EPYC, Intel Xeon).", "r²SCAN response to a field in VASP (again, by damped steps, as the Born charges had missed their sum rule) (100 atoms): 3,499 s on 16 vCPUs (AMD EPYC).", "r²SCAN+rVV10 force constants in VASP, 4 runs (100 atoms): 659 to 1,227 s each on 16 vCPUs (AMD EPYC, Intel Xeon).", "r²SCAN+rVV10 elastic constants in VASP, 6 runs (97 to 100 atoms): 1,225 to 2,346 s each on 16 vCPUs (AMD EPYC, Intel Xeon).", "HSE06 levels in VASP, 4 runs (100 atoms): 306 to 468 s each on 16 vCPUs (AMD EPYC).", "r²SCAN optical spectrum in VASP, 4 runs (100 atoms): 698 to 942 s each on 16 vCPUs (AMD EPYC, Intel Xeon)."]}